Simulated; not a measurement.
{"molecule": "Mo(OAc)3", "what": "How tris(acetato)molybdenum ionises, takes up an electron and breaks into ions, in the gas", "formula": "C6H9MoO6", "ligands": {"OAc": "acetato"}, "about": "Each species is calculated as one molecule in vacuum, in its lowest form found. Molecules are chosen to fill series, and some have never been made.", "series": ["The ions of M(OAc)3, in the gas", "The ions of MoX3, in the gas", "The ions of Mo(OAc)ₙ, in the gas", "Ions by the loss of OAc from M(OAc)3, in the gas", "Ions by the loss of X from MoX3, in the gas", "Ions by the loss of OAc from Mo(OAc)ₙ, in the gas"], "method": {"program": "PySCF 2.15.1, with density fitting. Our own code converges most of its orbitals, by direct minimisation, moves the atoms, and does some of its sums in a faster order.", "structures": "Relaxed in ωB97X-D3(BJ) and def2-TZVP (def2-SVP on C and H past 12 atoms), with core potentials beyond Kr, and with diffuse s and p functions for an anion. Differences of its forces gave the harmonic vibrations. Hirshfeld's charges and spins rest on spherical, spin-restricted Hartree–Fock atoms in their ground configurations, with fractional fillings.", "search": "A neutral's shapes, conformers and spins were searched with the learned potential OrbMol-v2, and then with DFT. Each ion was relaxed in its likely spins, first in def2-SVP, from the neutral's structure, from forms that the potential proposed and, with up to 8 atoms, from stretched and bent ones. It's the lowest form that any start reached, even if its bonds changed. Other isomers weren't searched for, and may lie lower.", "energies": "Differences of single points on those structures, with all electrons and scalar relativity (X2C), in x2c-TZVPPall with diffuse s, p and d functions (on H, x2c-TZVPall with a diffuse s). Each electronic state is the lowest found in ωB97X-D3(BJ), and the other methods start from it. Open shells are unrestricted, and so is a singlet where that was found to lower it. The main method is ωB97M-V, whose VV10 term is added after convergence, and B2GP-PLYP is a double hybrid. Each species has the spin that is lowest in ωB97M-V, unless all three other functionals put another lower. PBE0, and r²SCAN more so, tend to spread a hole or an extra electron too widely, which makes such ions too stable. An anion counts only if it holds its electron, in ωB97M-V and at its own structure, since the energy of one that doesn't depends on the basis.", "shared_terms": "Every method's value includes the same spin–orbit shift, from two-component X2C with Boettger's screening, in a split-valence basis, with 30% exact and 70% non-collinear Slater exchange, whose spin part is scaled where a transition metal's spin would otherwise change. In tests that scaling itself lowered a state by up to 0.14 eV (2% of an ionisation energy), and which states had it isn't recorded. The shift can also miss much of a degenerate level's lowering, which matters most in small radicals of heavy metals. Adiabatic values and thresholds are for 0 K, with the same unscaled zero-point energies. Vertical ones have none. An affinity is positive where the anion lies below the neutral.", "neutrals_whose_search_was_refined_in_PBE0-D3(BJ)_in_dft": ["OAc"]}, "checks_against_measurements": ["On 24 measured vertical ionisation energies of transition metals' compounds (d⁰ and d¹⁰ halides and oxides, metallocenes and two carbonyls), ωB97M-V is off by a mean of 0.22 eV (2.3%), which passes the limit of 5% that was set beforehand, as do its trends. It had no case like this one, so this counts as unchecked.", "On 23 measured adiabatic ionisation energies of transition metals' compounds (small oxides, carbonyls, Cp compounds and three monofluorides), ωB97M-V is off by a mean of 0.22 eV (2.9%), which passes the limit of 5% that was set beforehand, as do its trends. It had no case like this one, so this counts as unchecked.", "On 36 measured adiabatic electron affinities of transition metals' compounds (mostly oxides and carbonyls, with only two halides), ωB97M-V is off by a mean of 0.20 eV (9.8%), which passes the limit of 12% that was set beforehand, as do its trends. It had no case like this one, so this counts as unchecked.", "On 14 measured vertical detachment energies (two thirds of them of metal halides' closed-shell anions), ωB97M-V is off by a mean of 0.13 eV (2.7%), but that is too few to judge. It gave no value for 1 more. Its mean signed error is -2.0%, and its largest is 0.22 eV. Its differences between related molecules are 17% off, and 5 of the 5 that are clearly not zero have the right sign. The other methods' mean errors are PBE0-D3(BJ) 11.1% on 14, r²SCAN-D4 15.0% on 14, B2GP-PLYP-D3(BJ) 5.4% on 14, CCSD(T) 1.2% on 14.", "On 16 measured thresholds of dissociative ionisation (of halomethanes, three hydrides and three carbonyls), ωB97M-V is off by a mean of 0.25 eV (2.1%), which passes the limit of 3% that was set beforehand, as do its trends. It had no case like this one, so this counts as unchecked.", "Vertical affinities and the other thresholds have no check of their own."], "check_of_the_search": "120 of these molecules, of up to 25 atoms, were drawn at random and calculated again from other starts, with twice the search. Of 63 main-group ones, 59 kept their ionisation energies and adiabatic affinity within 0.05 eV (about 0.5% of an ionisation energy), and in 1 a value changed by over 0.2 eV or only one search found the ion. Of 57 with a transition metal, 54 kept their ionisation energies and adiabatic affinity within 0.05 eV (about 0.5% of an ionisation energy), and in none a value changed by over 0.2 eV or only one search found the ion.", "check_in_a_second_code": "Psi4 1.11 repeated ωB97M-V's single points for 56 small molecules drawn at random, from its own first guess and with no search for the electronic state. Of 99 adiabatic ionisation energies and affinities, 88 agree within 0.02 eV (about 0.2% of an ionisation energy, or 1% of an affinity), and 9 differ by over 0.1 eV. In 8 of those Psi4's total energies are the higher, as they would be if it stopped in a higher state. The median difference is 0.3 meV. ", "doubts": ["Some of these results are doubtful; see the notes after them."], "ionisation": {"vertical_ionisation_energy": {"eV": {"ωB97M-V": 8.12, "PBE0-D3(BJ)": 7.99, "r²SCAN-D4": 7.77, "B2GP-PLYP-D3(BJ)": 8.03}, "agreement": "They agree on its sign, and span 0.35 eV (4% of ωB97M-V's).", "of_which_eV": {"spin–orbit": -0.02}}, "adiabatic_ionisation_energy": {"eV": {"ωB97M-V": 7.25, "PBE0-D3(BJ)": 7.12, "r²SCAN-D4": 6.96, "B2GP-PLYP-D3(BJ)": 7.17}, "agreement": "They agree on its sign, and span 0.29 eV (4% of ωB97M-V's).", "of_which_eV": {"zero-point": -0.02, "spin–orbit": 0.0}}, "the_ion's_relaxation_from_the_neutral's_structure_in_ωB97M-V_eV": -0.86, "the_orbital_that_is_emptied_in_ωB97M-V": {"percent_on": {"Mo 4d": 80, "O 2p": 14}, "rms_radius_Å": 1.3, "without_that_electron_it_is_a": "triplet"}}, "attachment": {"adiabatic_electron_affinity": {"eV": {"ωB97M-V": 0.68, "PBE0-D3(BJ)": 0.73, "r²SCAN-D4": 0.59, "B2GP-PLYP-D3(BJ)": 0.74}, "agreement": "They agree on its sign, and span 0.15 eV (22% of ωB97M-V's).", "of_which_eV": {"zero-point": 0.08, "spin–orbit": 0.0}}, "anion's_vertical_detachment_energy": {"eV": {"ωB97M-V": 2.91, "PBE0-D3(BJ)": 2.92, "r²SCAN-D4": 2.83, "B2GP-PLYP-D3(BJ)": 2.97}, "agreement": "They agree on its sign, and span 0.14 eV (5% of ωB97M-V's).", "of_which_eV": {"spin–orbit": -0.01}}, "the_extra_electron's_orbital_in_the_relaxed_anion_in_ωB97M-V": {"percent_on": {"Mo 4d": 75, "O 2p": 14, "Mo 5s": 6}, "rms_radius_Å": 1.5, "without_that_electron_it_is_a": "quartet"}, "notes": ["At the neutral's structure, Mo(OAc)3⁻ isn't bound in these calculations, so no vertical affinity is given."]}, "breaking": {"a_threshold_is": "The least energy that an electron has to bring, for two parts at rest in their lowest forms. An ion can appear later than that, since no barrier or rate of breaking is calculated, and attachment happens only at the molecule's resonances, which aren't calculated either. A negative threshold means that the step gives out energy. To break a bond into neutrals or an ion pair, an electron usually has to excite the molecule first, which can take several eV more than the energy given. Only the breaks that are listed were calculated, and another, such as one within a ligand or the loss of H2 or HX, may need less.", "breaks": [{"parts": [{"species": "Mo(OAc)2", "name": "bis(acetato)molybdenum", "spins": {"Mo(OAc)2": "quintet", "Mo(OAc)2⁺": "quartet", "Mo(OAc)2⁻": "sextet"}, "in_ωB97M-V_eV": {"adiabatic ionisation energy": 7.28, "adiabatic electron affinity": 0.24}}, {"species": "OAc", "name": "the neutral radical of the acetato ligand", "spins": {"OAc": "doublet", "OAc⁺": "singlet", "OAc⁻": "singlet"}, "in_ωB97M-V_eV": {"adiabatic ionisation energy, to OAc⁺ (rearranged)": 7.61, "adiabatic electron affinity": 3.23}, "notes": ["OAc⁺ has 1 stretched or broken C–C bond (2.47 Å) and 1 new C–O contact at a bonding distance (1.56 Å).", "In the search's def2-SVP, the lowest form with the neutral's bonds is a triplet 3.3 eV higher, which may not be a minimum."]}], "thresholds": [{"bond dissociation energy at 0 K": "Mo(OAc)3 → Mo(OAc)2 + OAc", "eV": {"ωB97M-V": 4.29, "PBE0-D3(BJ)": 3.96, "r²SCAN-D4": 3.97, "B2GP-PLYP-D3(BJ)": 4.17}, "agreement": "They agree on its sign, and span 0.33 eV (8% of ωB97M-V's).", "of_which_eV": {"zero-point": -0.14, "spin–orbit": 0.0}}, {"dissociative ionisation": "e⁻ + Mo(OAc)3 → Mo(OAc)2⁺ + OAc + 2 e⁻", "eV": {"ωB97M-V": 11.57, "PBE0-D3(BJ)": 11.2, "r²SCAN-D4": 11.1, "B2GP-PLYP-D3(BJ)": 11.45}, "agreement": "They agree on its sign, and span 0.47 eV (4% of ωB97M-V's).", "of_which_eV": {"zero-point": -0.15, "spin–orbit": 0.0}, "dissociation_energy_of_Mo(OAc)3⁺_into_these_in_ωB97M-V_eV": 4.31}, {"dissociative ionisation": "e⁻ + Mo(OAc)3 → Mo(OAc)2 + OAc⁺ (rearranged) + 2 e⁻", "eV": {"ωB97M-V": 11.89, "PBE0-D3(BJ)": 11.84, "r²SCAN-D4": 11.99, "B2GP-PLYP-D3(BJ)": 11.79}, "agreement": "They agree on its sign, and span 0.20 eV (2% of ωB97M-V's).", "of_which_eV": {"zero-point": -0.05, "spin–orbit": 0.0}, "dissociation_energy_of_Mo(OAc)3⁺_into_these_in_ωB97M-V_eV": 4.64}, {"dissociative attachment": "e⁻ + Mo(OAc)3 → Mo(OAc)2⁻ + OAc", "eV": {"ωB97M-V": 4.05, "PBE0-D3(BJ)": 3.64, "r²SCAN-D4": 3.63, "B2GP-PLYP-D3(BJ)": 3.89}, "agreement": "They agree on its sign, and span 0.42 eV (10% of ωB97M-V's).", "of_which_eV": {"zero-point": -0.21, "spin–orbit": 0.0}, "dissociation_energy_of_Mo(OAc)3⁻_into_these_in_ωB97M-V_eV": 4.72}, {"dissociative attachment": "e⁻ + Mo(OAc)3 → Mo(OAc)2 + OAc⁻", "eV": {"ωB97M-V": 1.06, "PBE0-D3(BJ)": 0.94, "r²SCAN-D4": 1.1, "B2GP-PLYP-D3(BJ)": 1.0}, "agreement": "They agree on its sign, and span 0.16 eV (15% of ωB97M-V's).", "of_which_eV": {"zero-point": -0.11, "spin–orbit": 0.0}, "dissociation_energy_of_Mo(OAc)3⁻_into_these_in_ωB97M-V_eV": 1.73}, {"ion pair": "e⁻ + Mo(OAc)3 → Mo(OAc)2⁺ + OAc⁻ + e⁻", "eV": {"ωB97M-V": 8.34, "PBE0-D3(BJ)": 8.18, "r²SCAN-D4": 8.23, "B2GP-PLYP-D3(BJ)": 8.29}, "agreement": "They agree on its sign, and span 0.16 eV (2% of ωB97M-V's).", "of_which_eV": {"zero-point": -0.11, "spin–orbit": 0.0}}]}], "notes": ["In ωB97M-V the lowest dissociative ionisation here is e⁻ + Mo(OAc)3 → Mo(OAc)2⁺ + OAc + 2 e⁻, at 11.57 eV. It's the lowest in the other methods too.", "In ωB97M-V the lowest dissociative attachment here is e⁻ + Mo(OAc)3 → Mo(OAc)2 + OAc⁻, at 1.06 eV. It's the lowest in the other methods too."]}, "structures": [{"species": "Mo(OAc)3", "spin": "quartet", "⟨S²⟩_in_ωB97M-V": 3.76, "spins_relaxed": ["doublet", "quartet"], "starts_relaxed": {"by the learned potential": 38, "by DFT": 3}, "in_ωB97X-D3(BJ)": {"parts": [{"part": "Mo", "count": 1, "Hirshfeld_charge_e": 0.68, "Hirshfeld_spin": 2.61}, {"part": "OAc", "count": 3, "distances_Å": {"Mo–O": [2.135, 2.136]}, "Hirshfeld_charge_e": -0.23, "Hirshfeld_spin": 0.13}], "angles_degrees": {"O–Mo–O": [61, 89, 105, 106, 163]}, "zero_point_energy_eV": 4.247, "atoms_Å": "Mo 0.000 0.000 0.000; O 1.955 -0.773 0.369; C 2.461 0.388 0.220; C 3.939 0.612 0.301; O 1.658 1.346 -0.035; H 4.357 0.506 -0.713; H 4.404 -0.142 0.950; H 4.150 1.628 0.658; O -0.153 0.178 -2.122; C -1.227 0.855 -2.004; C -1.987 1.327 -3.205; O -1.644 1.086 -0.822; H -2.541 2.244 -2.967; H -1.305 1.483 -4.051; H -2.711 0.544 -3.480; O -0.471 -0.285 2.063; C -1.232 -1.266 1.770; C -1.935 -2.050 2.834; O -1.344 -1.570 0.537; H -2.858 -2.491 2.436; H -1.268 -2.867 3.153; H -2.142 -1.412 3.703"}}, {"species": "Mo(OAc)3⁺", "spin": "triplet", "⟨S²⟩_in_ωB97M-V": 2.01, "spins_relaxed": ["singlet", "triplet", "quintet"], "electronic_energies_of_other_low_spins_over_this_one_eV": {"singlet": {"ωB97M-V": 0.37, "PBE0-D3(BJ)": 0.39, "r²SCAN-D4": 0.41, "B2GP-PLYP-D3(BJ)": 0.41, "note": "This is a mixture of spins (⟨S²⟩ is 1.00 in ωB97M-V), so the pure singlet's gap may differ much. It's probably about twice as large."}}, "starts_relaxed": {"by the learned potential": 60, "by DFT": 6}, "in_ωB97X-D3(BJ)": {"parts": [{"part": "Mo", "count": 1, "Hirshfeld_charge_e": 0.93, "Hirshfeld_spin": 1.72}, {"part": "OAc", "count": 2, "distances_Å": {"Mo–O": [1.969, 2.131]}, "Hirshfeld_charge_e": 0.03, "Hirshfeld_spin": 0.08}, {"part": "OAc", "count": 1, "distances_Å": {"Mo–O": [2.047, 2.051]}, "Hirshfeld_charge_e": 0.02, "Hirshfeld_spin": 0.1}], "angles_degrees": {"O–Mo–O": [63, 64, 86, 90, 103, 104, 106, 107, 110, 111, 136, 164, 165]}, "zero_point_energy_eV": 4.231, "atoms_Å": "Mo 0.000 0.000 0.000; O 1.309 -0.084 -1.679; C 1.467 -1.317 -1.471; C 2.297 -2.232 -2.285; O 0.807 -1.746 -0.420; H 2.793 -1.682 -3.093; H 1.650 -3.022 -2.698; H 3.036 -2.720 -1.630; O 1.667 0.291 1.294; C 1.597 1.532 1.078; C 2.487 2.562 1.658; O 0.638 1.849 0.241; H 1.878 3.377 2.078; H 3.096 2.988 0.845; H 3.136 2.119 2.423; O -1.576 -0.217 1.295; C -2.416 -0.147 0.319; C -3.881 -0.201 0.510; O -1.867 0.004 -0.840; H -4.359 -0.664 -0.364; H -4.128 -0.724 1.442; H -4.239 0.841 0.583"}}, {"species": "Mo(OAc)3⁻", "spin": "quintet", "⟨S²⟩_in_ωB97M-V": 6.01, "spins_relaxed": ["singlet", "triplet", "quintet"], "electronic_energies_of_other_low_spins_over_this_one_eV": {"triplet": {"ωB97M-V": 0.32, "PBE0-D3(BJ)": 0.65, "r²SCAN-D4": 0.56, "B2GP-PLYP-D3(BJ)": 0.59}}, "starts_relaxed": {"by the learned potential": 84, "by DFT": 7}, "in_ωB97X-D3(BJ)": {"parts": [{"part": "Mo", "count": 1, "Hirshfeld_charge_e": 0.51, "Hirshfeld_spin": 3.57}, {"part": "OAc", "count": 2, "distances_Å": {"Mo–O": [2.108, 3.007]}, "Hirshfeld_charge_e": -0.54, "Hirshfeld_spin": 0.14}, {"part": "OAc", "count": 1, "distances_Å": {"Mo–O": [2.234, 2.235]}, "Hirshfeld_charge_e": -0.43, "Hirshfeld_spin": 0.15}], "angles_degrees": {"O–Mo–O": [48, 59, 90, 93, 97, 98, 105, 106, 128, 129, 130, 164]}, "zero_point_energy_eV": 4.163, "atoms_Å": "Mo 0.000 0.000 0.000; O 2.756 -1.062 -0.567; C 2.848 0.167 -0.475; C 4.190 0.867 -0.661; O 1.863 0.962 -0.222; H 4.127 1.550 -1.523; H 4.992 0.134 -0.825; H 4.415 1.479 0.227; O -0.410 0.306 -2.045; C -1.069 1.385 -2.305; C -1.328 1.622 -3.790; O -1.469 2.189 -1.457; H -1.958 2.510 -3.938; H -0.365 1.762 -4.306; H -1.811 0.736 -4.231; O -1.784 -1.074 0.813; C -1.248 -1.116 1.961; C -1.954 -1.817 3.100; O -0.105 -0.598 2.149; H -1.653 -2.877 3.095; H -1.659 -1.377 4.062; H -3.044 -1.766 2.964"}}], "notes_on_the_results": {"doubts": ["The methods disagree on the spin of Mo(OAc)2⁻: the quartet is lower in ωB97M-V, by up to 0.11 eV. The relaxed Mo(OAc)2⁻ is taken as the sextet in every method."]}, "run_times": ["search over shapes, conformers and spins, with the learned potential OrbMol-v2, 2 runs (15 to 22 atoms): 53 to 95 s each on 4 vCPUs (AMD EPYC).", "ωB97X-D3(BJ) relaxations of a neutral species, with its vibrations, and its single points in four functionals and with spin–orbit coupling, and its ions at that structure, its Hartree–Fock orbitals and its dipole in small fields, in PySCF (22 atoms): 3,389 s on 16 vCPUs (AMD EPYC).", "search over the ions' shapes, conformers and spins, with the learned potential OrbMol-v2, 3 runs (7 to 22 atoms): 53 to 263 s each on 4 vCPUs (AMD EPYC).", "ωB97X-D3(BJ) relaxations of a cation, with its vibrations, and its single points in four functionals and with spin–orbit coupling, in PySCF (22 atoms): 3,772 s on 16 vCPUs (AMD EPYC).", "ωB97X-D3(BJ) relaxations of an anion, with its vibrations, and its single points in four functionals and with spin–orbit coupling, in PySCF (22 atoms): 5,063 s on 16 vCPUs (AMD EPYC).", "ωB97X-D3(BJ) relaxations of a neutral species, with its vibrations, and its single points in four functionals and with spin–orbit coupling, and its ions at that structure, its Hartree–Fock orbitals and its dipole in small fields, in PySCF (15 atoms): 1,685 s on 8 vCPUs (Intel Xeon).", "ωB97X-D3(BJ) relaxations of a cation, with its vibrations, and its single points in four functionals and with spin–orbit coupling, in PySCF (15 atoms): 2,360 s on 8 vCPUs (Intel Xeon).", "ωB97X-D3(BJ) relaxations of an anion, with its vibrations, and its single points in four functionals and with spin–orbit coupling, in PySCF (15 atoms): 2,256 s on 8 vCPUs (Intel Xeon).", "ωB97X-D3(BJ) relaxations of a neutral species, with its vibrations, and its single points in four functionals and with spin–orbit coupling, and its ions at that structure, its Hartree–Fock orbitals and its dipole in small fields, in PySCF (7 atoms): 346 s on 4 vCPUs (AMD EPYC).", "ωB97X-D3(BJ) relaxations of a cation, with its vibrations, and its single points in four functionals and with spin–orbit coupling, in PySCF (7 atoms): 206 s on 4 vCPUs (AMD EPYC).", "ωB97X-D3(BJ) relaxations of an anion, with its vibrations, and its single points in four functionals and with spin–orbit coupling, in PySCF (7 atoms): 265 s on 4 vCPUs (AMD EPYC)."]}